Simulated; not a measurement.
{"series": "B on In in InP", "what_changes": "the dopant's concentration, and with it the shape of its ordered array", "about": "These values are gathered from the members' own records, and the series may have further members that aren't given here. A pair of members is compared in the methods that have both. The methods disagree on it if two put it in opposite orders, each by more than any stated margin, and it's otherwise too close to tell if one is within that margin. Signs are counted likewise. A percentage is null where the mean size is within the margin. Agreement between methods doesn't show that they're right.", "quantities": [{"quantity": "free electrons for each dopant, with holes negative", "methods_and_checks": ["Plane-wave PAW calculations in VASP 6.6.1 (our patched build) of ordered supercells with the undoped lattice, on r²SCAN's structures (with rVV10 in a layered host), with no spin–orbit coupling. Our own script unfolds their bands onto the host's."], "members": [{"member": "1.56% of the In sites (3.1×10²⁰ cm⁻³)", "r²SCAN": 0.0, "TASK": 0.0, "LAK": 0.0}, {"member": "3.12% of the In sites (6.1×10²⁰ cm⁻³)", "HSE06": 0.0, "r²SCAN": 0.0, "TASK": 0.0, "LAK": 0.0}, {"member": "6.25% of the In sites (1.2×10²¹ cm⁻³)", "HSE06": 0.0, "r²SCAN": 0.0, "TASK": 0.0, "LAK": 0.0}], "agreement": {"margin": 0.15, "all methods": {"on_each_member's_sign": {"agree": 0, "disagree": 0, "too_close_to_tell": 3}, "on_each_pair's_order": {"agree": 0, "disagree": 0, "too_close_to_tell": 3}}, "TASK against r²SCAN": {"on_each_member's_sign": {"agree": 0, "disagree": 0, "too_close_to_tell": 3}, "on_each_pair's_order": {"agree": 0, "disagree": 0, "too_close_to_tell": 3}, "mean_difference": 0.0, "mean_absolute_difference_as_percent_of_the_mean_size": null, "mean_absolute_difference_in_changes_between_members_as_percent_of_their_mean_size": null}, "LAK against r²SCAN": {"on_each_member's_sign": {"agree": 0, "disagree": 0, "too_close_to_tell": 3}, "on_each_pair's_order": {"agree": 0, "disagree": 0, "too_close_to_tell": 3}, "mean_difference": 0.0, "mean_absolute_difference_as_percent_of_the_mean_size": null, "mean_absolute_difference_in_changes_between_members_as_percent_of_their_mean_size": null}, "HSE06 against r²SCAN": {"on_each_member's_sign": {"agree": 0, "disagree": 0, "too_close_to_tell": 2}, "on_each_pair's_order": {"agree": 0, "disagree": 0, "too_close_to_tell": 1}, "mean_difference": 0.0, "mean_absolute_difference_as_percent_of_the_mean_size": null, "mean_absolute_difference_in_changes_between_members_as_percent_of_their_mean_size": null}}}, {"quantity": "the gap between the cell's own filled and empty bands, at the undoped lattice, in eV", "methods_and_checks": ["Plane-wave PAW calculations in VASP 6.6.1 (our patched build) of ordered supercells with the undoped lattice, on r²SCAN's structures (with rVV10 in a layered host), with no spin–orbit coupling. Our own script unfolds their bands onto the host's. It's over the k-points that were run, and counts the dopant's own bands. It's negative where they overlap, and isn't given where the carriers are clearly free or a band is partly filled. "], "members": [{"member": "1.56% of the In sites (3.1×10²⁰ cm⁻³)", "r²SCAN": 0.984, "TASK": 1.676, "LAK": 1.477}, {"member": "3.12% of the In sites (6.1×10²⁰ cm⁻³)", "HSE06": 1.242, "r²SCAN": 0.917, "TASK": 1.588, "LAK": 1.392}, {"member": "6.25% of the In sites (1.2×10²¹ cm⁻³)", "HSE06": 1.165, "r²SCAN": 0.847, "TASK": 1.509, "LAK": 1.317}], "agreement": {"margin": 0.01, "all methods": {"on_each_member's_sign": {"agree": 3, "disagree": 0}, "on_each_pair's_order": {"agree": 3, "disagree": 0}}, "TASK against r²SCAN": {"on_each_member's_sign": {"agree": 3, "disagree": 0}, "on_each_pair's_order": {"agree": 3, "disagree": 0}, "mean_difference": 0.675, "mean_absolute_difference_as_percent_of_the_mean_size": 73.7, "mean_absolute_difference_in_changes_between_members_as_percent_of_their_mean_size": 21.9}, "LAK against r²SCAN": {"on_each_member's_sign": {"agree": 3, "disagree": 0}, "on_each_pair's_order": {"agree": 3, "disagree": 0}, "mean_difference": 0.479, "mean_absolute_difference_as_percent_of_the_mean_size": 52.3, "mean_absolute_difference_in_changes_between_members_as_percent_of_their_mean_size": 16.8}, "HSE06 against r²SCAN": {"on_each_member's_sign": {"agree": 2, "disagree": 0}, "on_each_pair's_order": {"agree": 1, "disagree": 0}, "mean_difference": 0.322, "mean_absolute_difference_as_percent_of_the_mean_size": 36.5, "mean_absolute_difference_in_changes_between_members_as_percent_of_their_mean_size": 10.0}}}, {"quantity": "the change in the gap between the host's band edges, at the undoped lattice, in eV", "methods_and_checks": ["Plane-wave PAW calculations in VASP 6.6.1 (our patched build) of ordered supercells with the undoped lattice, on r²SCAN's structures (with rVV10 in a layered host), with no spin–orbit coupling. Our own script unfolds their bands onto the host's. None of these functionals has the carriers' dynamical screening, which narrows a real doped crystal's gap, and only the hybrid has part of their exchange. The gap's narrowing by carriers missed our check: for Si in β-Ga₂O₃ and Zn in GaAs, HSE06 gave only about 12% of that inferred from measurements, and the meta-GGAs about 5%. For 11 isovalent dopants in tetrahedral hosts and In₂O₃, HSE06's change of gap, with the lattice free, always had the measured sign, and a median error of 0.02 eV, or 18% (15 to 34% in the meta-GGAs). It missed our check on the differences between one host's dopants. The array's shape matters. For 147 dopants in two shapes of cell, scaled to one concentration, r²SCAN's change of gap differed by a median of 0.012 eV (28% of it), and for one in ten by over 0.04 eV, or more than its own size. The edges are the host's own, at Γ and at Γ, and each is the mean of any states that the dopant splits, at one k-point of the cell. Its own states, a split-off one or another valley may lie further into the gap."], "members": [{"member": "1.56% of the In sites (3.1×10²⁰ cm⁻³)", "r²SCAN": -0.091, "TASK": -0.138, "LAK": -0.122}, {"member": "3.12% of the In sites (6.1×10²⁰ cm⁻³)", "HSE06": -0.152, "r²SCAN": -0.159, "TASK": -0.227, "LAK": -0.206}, {"member": "6.25% of the In sites (1.2×10²¹ cm⁻³)", "HSE06": -0.225, "r²SCAN": -0.229, "TASK": -0.306, "LAK": -0.282}], "agreement": {"margin": 0.01, "all methods": {"on_each_member's_sign": {"agree": 3, "disagree": 0}, "on_each_pair's_order": {"agree": 3, "disagree": 0}}, "TASK against r²SCAN": {"on_each_member's_sign": {"agree": 3, "disagree": 0}, "on_each_pair's_order": {"agree": 3, "disagree": 0}, "mean_difference": -0.064, "mean_absolute_difference_as_percent_of_the_mean_size": 40.1, "mean_absolute_difference_in_changes_between_members_as_percent_of_their_mean_size": 21.7}, "LAK against r²SCAN": {"on_each_member's_sign": {"agree": 3, "disagree": 0}, "on_each_pair's_order": {"agree": 3, "disagree": 0}, "mean_difference": -0.0437, "mean_absolute_difference_as_percent_of_the_mean_size": 27.3, "mean_absolute_difference_in_changes_between_members_as_percent_of_their_mean_size": 15.9}, "HSE06 against r²SCAN": {"on_each_member's_sign": {"agree": 2, "disagree": 0}, "on_each_pair's_order": {"agree": 1, "disagree": 0}, "mean_difference": 0.0055, "mean_absolute_difference_as_percent_of_the_mean_size": 2.8, "mean_absolute_difference_in_changes_between_members_as_percent_of_their_mean_size": 4.3}}}, {"quantity": "the change in the gap once the lattice is free, in eV", "methods_and_checks": ["Plane-wave PAW calculations in VASP 6.6.1 (our patched build) of ordered supercells with the undoped lattice, on r²SCAN's structures (with rVV10 in a layered host), with no spin–orbit coupling. Our own script unfolds their bands onto the host's. None of these functionals has the carriers' dynamical screening, which narrows a real doped crystal's gap, and only the hybrid has part of their exchange. The gap's narrowing by carriers missed our check: for Si in β-Ga₂O₃ and Zn in GaAs, HSE06 gave only about 12% of that inferred from measurements, and the meta-GGAs about 5%. For 11 isovalent dopants in tetrahedral hosts and In₂O₃, HSE06's change of gap, with the lattice free, always had the measured sign, and a median error of 0.02 eV, or 18% (15 to 34% in the meta-GGAs). It missed our check on the differences between one host's dopants. The array's shape matters. For 147 dopants in two shapes of cell, scaled to one concentration, r²SCAN's change of gap differed by a median of 0.012 eV (28% of it), and for one in ten by over 0.04 eV, or more than its own size. The edges are the host's own, at Γ and at Γ, and each is the mean of any states that the dopant splits, at one k-point of the cell. Its own states, a split-off one or another valley may lie further into the gap. To that is added the undoped host's change of gap, in r²SCAN, under the strain that would free the doped cell."], "members": [{"member": "1.56% of the In sites (3.1×10²⁰ cm⁻³)", "r²SCAN": -0.029, "TASK": -0.076, "LAK": -0.059}, {"member": "3.12% of the In sites (6.1×10²⁰ cm⁻³)", "HSE06": -0.026, "r²SCAN": -0.034, "TASK": -0.102, "LAK": -0.08}, {"member": "6.25% of the In sites (1.2×10²¹ cm⁻³)", "HSE06": 0.024, "r²SCAN": 0.02, "TASK": -0.057, "LAK": -0.033}], "agreement": {"margin": 0.01, "all methods": {"on_each_member's_sign": {"agree": 2, "disagree": 1}, "on_each_pair's_order": {"agree": 2, "disagree": 0, "too_close_to_tell": 1}}, "TASK against r²SCAN": {"on_each_member's_sign": {"agree": 2, "disagree": 1}, "on_each_pair's_order": {"agree": 2, "disagree": 0, "too_close_to_tell": 1}, "mean_difference": -0.064, "mean_absolute_difference_as_percent_of_the_mean_size": 231.3, "mean_absolute_difference_in_changes_between_members_as_percent_of_their_mean_size": 55.6}, "LAK against r²SCAN": {"on_each_member's_sign": {"agree": 2, "disagree": 1}, "on_each_pair's_order": {"agree": 2, "disagree": 0, "too_close_to_tell": 1}, "mean_difference": -0.043, "mean_absolute_difference_as_percent_of_the_mean_size": 155.4, "mean_absolute_difference_in_changes_between_members_as_percent_of_their_mean_size": 42.6}, "HSE06 against r²SCAN": {"on_each_member's_sign": {"agree": 2, "disagree": 0}, "on_each_pair's_order": {"agree": 1, "disagree": 0}, "mean_difference": 0.006, "mean_absolute_difference_as_percent_of_the_mean_size": 22.2, "mean_absolute_difference_in_changes_between_members_as_percent_of_their_mean_size": 7.4}}}, {"quantity": "the lattice's mean linear strain over the dopants' density, in Å³", "methods_and_checks": ["r²SCAN in VASP 6.6.1 (our patched build): the stress of an ordered supercell, relaxed at the undoped lattice, over the host's stiffness. Against measured lattices, for 17 dopants in Si, Ge, diamond, GaAs, GaSb and two oxides, the median error in the strain over the dopants' density was 0.25 Å³, or 9%, with every sign right, which passed our check. In those oxides, Nb's in SrTiO₃ was 1% too large, and Sn's in In₂O₃ 37% too small. It has no layered host."], "members": [{"member": "1.56% of the In sites (3.1×10²⁰ cm⁻³)", "r²SCAN": -11.66}, {"member": "3.12% of the In sites (6.1×10²⁰ cm⁻³)", "r²SCAN": -11.66}, {"member": "6.25% of the In sites (1.2×10²¹ cm⁻³)", "r²SCAN": -11.6}]}]}